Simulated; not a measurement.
{"material": "NbZn₃ on Si(111)", "family": "metallic compounds on silicon and germanium", "design": {"semiconductor": "Si", "face": "(111)", "contact": "NbZn3"}, "name": "NbZn₃ on Si(111)", "semiconductor": "Si", "semiconductor_face": "(111)", "contact": "NbZn3", "contact_structure": "relaxed from COD 2310977", "contact_space_group": "Pm-3m", "spin": "none, so any magnetic order is left out", "terminating_element": null, "segregated_element": null, "method": "Periodic cells of alternating semiconductor and contact, each with two interfaces and its own orientation of the contact, which takes the strain. The learned potential PET-MAD chose each cell's endings and arrangement. Our DFT code then relaxed all but the semiconductor's middle in r²SCAN (PAW, 480 eV). A barrier joins r²SCAN's Fermi level to the bulk's HSE06 band edges through the electrostatic potential in that middle, with spin–orbit coupling in the valence edge. It and the interface energy are means of the cell's two interfaces. The interface energy is against the bulk semiconductor and the strained contact, whose strain energy is the learned potential's, at the chemical potentials given, which are in the middle of any range that is left free, and against the pure element for any added atoms. That with no reservoir has each cell at the potentials that favour it least, of those that the two crystals allow. A relaxation has settled once its forces are under 0.12 eV/Å and the next step promises under 0.03 eV, or once they are under 0.35 eV/Å and two steps have gained under 0.03 eV.", "check_against_measurements": {"summary": "This method failed its comparison with measurements on such contacts. Against published barriers of 12 compound contacts on Si and Ge, half of them sputtered nitrides and most with one reading, it was 0.30 eV off (root mean square). The difference between two contacts was 0.36 eV off, which is worse than the 0.26 eV of predicting none, and had the right sign in only 7 of 18 pairs that differ by 0.2 eV or more. Three of the nitrides, including the worst miss, had an amorphous layer at the interface, which the calculation lacks, but it fails without them too. SiGe and interface energies are unchecked. So these values are this method's, and aren't known to be a real contact's.", "properties": {}}, "notes": ["every interface is clean and at 0 K; the search lets the outer 3 to 4 Å of each crystal mix, which for a reactive metal can take up most or all of the contact, as that may be only 11 Å thick", "the search is short and can miss the lowest arrangement, and the barriers have no image lowering or band bending", "the k-mesh is shifted to leave out the zone's centre, so states at a band's very edge aren't sampled; a negative barrier means that the Fermi level lies in the band, and its size is rough", "VASP supplied the band edges' small steps from the k-mesh to the true extrema, and the spin–orbit shift"], "electron_barrier_eV": 0.46, "hole_barrier_eV": 0.66, "hse06_band_gap_eV": 1.12, "interface_energy_J_per_m2": 0.92, "interface_energy_with_no_reservoir_J_per_m2": 0.96, "values_are": "means over the cells", "cells_without_a_result": 0, "barrier_standard_error_eV": 0.08, "barrier_standard_error_is": "from the 0.14 eV by which such a contact's cells usually scatter", "chemical_potentials_against_the_elements_eV": {"Si": 0.0, "Nb": -0.41, "Zn": -0.14}, "cells": [{"contact_face": "(111)", "contact_strains_percent": [4.6, 4.6], "area_angstrom2": 115.3, "formula": "Nb30Si144Zn86", "electron_barrier_eV": 0.35, "hole_barrier_eV": 0.77, "interface_energy_J_per_m2": 0.98, "depth_of_the_deepest_atom_whose_bonding_differs_from_the_bulks_angstrom": 3.9, "k_mesh": [4, 4, 1], "largest_force_eV_per_angstrom": 0.129, "relaxation_settled": true, "thickest_mixed_layer_angstrom": 0.5, "contact_atoms": 116, "contact_atoms_over_3.6_angstrom_from_the_semiconductors": 80, "structure_from_the_learned_potential": {"lattice_angstrom": [[11.539, 0.0, 0.0], [-5.77, 9.993, 0.0], [-4.635, 3.996, 41.134]], "species": ["Zn", "Zn", "Nb", "Zn", "Zn", "Nb", "Zn", "Zn", "Zn", "Nb", "Zn", "Zn", "Nb", "Zn", "Zn", "Zn", "Zn", "Zn", "Nb", "Zn", "Zn", "Nb", "Nb", "Zn", "Zn", "Zn", "Zn", "Zn", "Zn", "Zn", "Zn", "Nb", "Si", "Si", "Si", "Si", "Si", "Si", "Si", "Si", "Zn", "Si", "Nb", "Si", "Si", "Si", "Si", "Si", "Si", "Si", "Si", "Si", "Si", "Si", "Si", "Si", "Si", "Si", "Si", "Si", "Si", "Si", "Si", "Si", "Si", "Si", "Si", "Si", "Si", "Si", "Si", "Si", "Si", "Si", "Si", "Si", "Si", "Si", "Si", "Si", "Si", "Si", "Si", "Si", "Si", "Si", "Si", "Si", "Si", "Si", "Si", "Si", "Si", "Si", "Si", "Si", "Si", "Si", "Si", "Si", "Si", "Si", "Si", "Si", "Si", "Si", "Si", "Si", "Si", "Si", "Si", "Si", "Si", "Si", "Si", "Si", "Si", "Si", "Si", "Si", "Si", "Si", "Si", "Si", "Si", "Si", "Si", "Si", "Si", "Si", "Si", "Si", "Si", "Si", "Si", "Si", "Si", "Si", "Si", "Si", "Si", "Si", "Si", "Si", "Si", "Si", "Si", "Si", "Si", "Si", "Si", "Si", "Si", "Si", "Si", "Si", "Si", "Si", "Si", "Si", "Si", "Si", "Si", "Si", "Si", "Si", "Si", "Si", "Si", "Nb", "Si", "Zn", "Si", "Si", "Si", "Si", "Si", "Si", "Si", "Si", "Nb", "Zn", "Zn", "Zn", "Zn", "Zn", "Zn", "Nb", "Nb", "Zn", "Zn", "Nb", "Zn", "Zn", "Zn", "Zn", "Zn", "Zn", "Zn", "Zn", "Zn", "Zn", "Nb", "Zn", "Nb", "Zn", "Zn", "Nb", "Zn", "Zn", "Nb", "Zn", "Zn", "Zn", "Zn", "Zn", "Zn", "Zn", "Zn", "Zn", "Nb", "Nb", "Nb", "Nb", "Zn", "Zn", "Zn", "Zn", "Zn", "Zn", "Zn", "Zn", "Zn", "Zn", "Zn", "Zn", "Nb", "Nb", "Nb", "Nb", "Zn", "Zn", "Zn", "Zn", "Zn", "Zn", "Zn", "Zn", "Zn", "Zn", "Zn", "Zn", "Nb", "Nb", "Nb", "Nb", "Zn", "Zn", "Zn", "Zn"], "cartesian_positions_angstrom": [[7.127, 3.736, -14.716], [8.554, 1.2, -14.678], [-2.956, 6.166, -14.67], [2.818, 1.221, -14.656], [4.275, 3.721, -14.681], [-0.126, 1.22, -14.649], [-4.41, 8.732, -14.642], [-1.455, 3.76, -14.672], [4.264, 8.711, -14.635], [5.689, 1.21, -14.646], [-1.471, 8.719, -14.626], [1.353, 8.715, -14.62], [2.82, 6.142, -14.615], [5.702, 6.179, -14.628], [1.3, 3.722, -14.643], [-0.059, 6.228, -14.564], [-2.931, 7.841, -12.639], [2.844, 7.814, -12.586], [8.626, 2.998, -12.564], [1.377, 0.453, -12.529], [5.746, 2.922, -12.579], [2.796, 2.946, -12.434], [5.718, 7.857, -12.4], [9.861, 0.424, -12.401], [7.163, 0.609, -12.422], [-1.684, 5.524, -12.394], [7.094, 5.381, -12.36], [4.28, 0.558, -12.361], [1.552, 5.491, -12.34], [-0.137, 2.637, -12.383], [4.366, 5.363, -12.288], [-0.033, 8.001, -12.239], [1.849, 9.046, -10.602], [-1.471, 3.796, -10.568], [-1.94, 8.95, -10.578], [1.131, 3.799, -10.554], [6.042, 9.538, -10.494], [-0.102, 6.059, -10.474], [-4.023, 7.608, -10.451], [4.034, 7.852, -10.442], [7.076, 3.335, -10.491], [4.427, 2.884, -10.453], [2.379, 1.424, -10.129], [1.897, 9.921, -8.362], [-1.857, 9.946, -8.332], [5.705, 3.301, -8.339], [3.859, 6.803, -8.298], [1.932, 3.388, -8.278], [-1.9, 3.363, -8.276], [7.658, 6.721, -8.262], [-0.0, 0.018, -8.22], [-0.018, 6.56, -8.185], [7.668, 4.46, -7.54], [9.57, 1.111, -7.538], [3.853, 4.539, -7.519], [5.79, 1.085, -7.501], [1.963, 1.1, -7.477], [-1.931, 7.747, -7.451], [1.891, 7.755, -7.444], [5.776, 7.806, -7.402], [-0.005, 4.379, -7.37], [7.693, 4.442, -5.104], [5.77, 7.773, -5.104], [9.616, 1.11, -5.104], [0.0, 4.442, -5.104], [-1.923, 7.773, -5.104], [1.923, 1.11, -5.104], [3.846, 4.442, -5.104], [1.923, 7.773, -5.104], [5.77, 1.11, -5.104], [-1.923, 5.552, -4.318], [-3.846, 8.883, -4.318], [0.0, 2.221, -4.318], [1.923, 5.552, -4.318], [0.0, 8.883, -4.318], [3.846, 2.221, -4.318], [5.77, 5.552, -4.318], [3.846, 8.883, -4.318], [7.693, 2.221, -4.318], [-1.923, 5.552, -1.963], [-3.846, 8.883, -1.963], [0.0, 2.221, -1.963], [1.923, 5.552, -1.963], [0.0, 8.883, -1.963], [3.846, 2.221, -1.963], [5.77, 5.552, -1.963], [3.846, 8.883, -1.963], [7.693, 2.221, -1.963], [0.0, 6.662, -1.178], [-1.923, 9.993, -1.178], [1.923, 3.331, -1.178], [3.846, 6.662, -1.178], [1.923, 9.993, -1.178], [5.77, 3.331, -1.178], [-3.846, 6.662, -1.178], [0.0, 0.0, -1.178], [-1.923, 3.331, -1.178], [0.0, 6.662, 1.178], [-1.923, 9.993, 1.178], [1.923, 3.331, 1.178], [3.846, 6.662, 1.178], [1.923, 9.993, 1.178], [5.77, 3.331, 1.178], [-3.846, 6.662, 1.178], [5.77, 9.993, 1.178], [-1.923, 3.331, 1.178], [1.923, 7.773, 1.963], [5.77, 1.11, 1.963], [3.846, 4.442, 1.963], [5.77, 7.773, 1.963], [9.616, 1.11, 1.963], [7.693, 4.442, 1.963], [-1.923, 7.773, 1.963], [1.923, 1.11, 1.963], [0.0, 4.442, 1.963], [1.923, 7.773, 4.318], [5.77, 1.11, 4.318], [3.846, 4.442, 4.318], [5.77, 7.773, 4.318], [9.616, 1.11, 4.318], [7.693, 4.442, 4.318], [-1.923, 7.773, 4.318], [1.923, 1.11, 4.318], [0.0, 4.442, 4.318], [3.846, 8.883, 5.104], [7.693, 2.221, 5.104], [5.77, 5.552, 5.104], [-3.846, 8.883, 5.104], [0.0, 2.221, 5.104], [-1.923, 5.552, 5.104], [0.0, 8.883, 5.104], [3.846, 2.221, 5.104], [1.923, 5.552, 5.104], [3.847, 2.22, 7.445], [1.916, 5.532, 7.449], [-3.851, 8.844, 7.454], [3.846, 8.916, 7.454], [0.048, 8.881, 7.456], [-0.02, 2.224, 7.454], [5.768, 5.555, 7.469], [7.665, 2.232, 7.486], [-1.956, 5.531, 7.496], [-1.907, 9.965, 8.116], [3.83, 6.683, 8.161], [1.915, 3.311, 8.216], [0.021, 0.006, 8.216], [-0.011, 6.646, 8.228], [5.735, 3.35, 8.296], [9.596, 3.309, 8.301], [7.712, 0.027, 8.316], [7.674, 6.646, 8.353], [-1.852, 9.946, 10.405], [3.795, 6.698, 10.478], [0.058, 0.016, 10.558], [1.916, 3.304, 10.562], [0.002, 6.623, 10.59], [5.643, 3.378, 10.689], [9.58, 3.284, 10.689], [7.721, 0.079, 10.711], [7.622, 6.665, 10.786], [2.06, 1.05, 11.294], [1.916, 7.819, 11.352], [5.703, 1.115, 11.375], [5.636, 7.83, 11.404], [3.701, 4.563, 11.414], [-1.918, 7.8, 11.428], [-0.021, 4.352, 11.431], [7.633, 4.375, 11.511], [9.734, 1.086, 11.522], [-0.079, 6.412, 13.232], [2.84, 5.332, 13.521], [-2.859, 5.66, 13.559], [4.727, 8.238, 13.554], [2.598, 0.92, 13.58], [5.144, 0.917, 13.64], [-1.798, 8.656, 13.68], [2.222, 7.657, 13.685], [0.859, 3.918, 13.692], [7.07, 3.596, 13.727], [10.57, 0.732, 13.74], [0.912, 1.858, 15.35], [6.816, 6.751, 15.426], [5.367, 4.457, 15.437], [-3.465, 9.22, 15.45], [-0.125, 9.274, 15.474], [3.883, 2.057, 15.489], [2.532, 9.559, 15.502], [3.88, 6.82, 15.516], [6.708, 1.94, 15.524], [-0.55, 4.454, 15.544], [9.542, 1.953, 15.583], [-1.797, 6.925, 15.608], [2.533, 4.279, 15.687], [8.328, 4.37, 15.702], [5.424, 9.241, 15.686], [0.989, 6.839, 15.734], [2.486, 1.036, 17.666], [1.043, 3.514, 17.721], [-1.803, 8.63, 17.739], [5.42, 6.02, 17.718], [3.921, 8.532, 17.729], [5.35, 1.04, 17.743], [3.989, 3.524, 17.737], [-0.373, 1.046, 17.735], [-4.657, 8.496, 17.737], [6.818, 3.55, 17.772], [8.261, 1.074, 17.762], [1.066, 8.577, 17.767], [2.491, 6.031, 17.775], [-3.279, 6.034, 17.797], [-1.804, 3.551, 17.789], [-0.391, 6.044, 17.832], [-0.363, 2.692, 19.946], [-3.249, 7.709, 19.949], [5.39, 2.71, 19.95], [2.506, 7.7, 19.934], [-1.83, 5.212, 19.966], [1.06, 0.212, 19.908], [3.949, 5.204, 19.919], [6.821, 0.232, 19.94], [6.819, 5.214, 19.954], [9.709, 0.214, 19.919], [1.058, 5.187, 19.949], [3.924, 0.234, 19.923], [8.268, 2.716, 19.953], [5.388, 7.71, 19.914], [2.5, 2.704, 19.91], [-0.379, 7.724, 19.952], [8.275, 4.374, 22.135], [5.396, 9.377, 22.1], [2.515, 4.366, 22.116], [-0.396, 9.385, 22.112], [6.83, 6.889, 22.122], [9.72, 1.874, 22.123], [1.06, 6.871, 22.114], [3.944, 1.876, 22.124], [3.946, 6.872, 22.1], [6.824, 1.877, 22.134], [-1.826, 6.876, 22.132], [1.073, 1.869, 22.122], [5.385, 4.376, 22.128], [2.507, 9.381, 22.103], [-0.38, 4.369, 22.133], [-3.262, 9.382, 22.117], [5.382, 6.055, 24.289], [8.274, 1.05, 24.306], [-0.378, 6.044, 24.301], [2.515, 1.047, 24.335], [3.954, 8.545, 24.261], [6.83, 3.541, 24.304], [-1.829, 8.538, 24.299], [1.069, 3.538, 24.302], [1.054, 8.56, 24.276], [3.945, 3.538, 24.308], [-4.703, 8.575, 24.302], [-1.817, 3.54, 24.317], [2.499, 6.044, 24.288], [5.382, 1.045, 24.324], [-3.276, 6.046, 24.31], [-0.364, 1.056, 24.319]]}, "structure_relaxed_in_r2scan": {"lattice_angstrom": [[11.539, 0.0, 0.0], [-5.77, 9.993, 0.0], [-4.612, 4.025, 41.192]], "species": ["Zn", "Zn", "Nb", "Zn", "Zn", "Nb", "Zn", "Zn", "Zn", "Nb", "Zn", "Zn", "Nb", "Zn", "Zn", "Zn", "Zn", "Zn", "Nb", "Zn", "Zn", "Nb", "Nb", "Zn", "Zn", "Zn", "Zn", "Zn", "Zn", "Zn", "Zn", "Nb", "Si", "Si", "Si", "Si", "Si", "Si", "Si", "Si", "Zn", "Si", "Nb", "Si", "Si", "Si", "Si", "Si", "Si", "Si", "Si", "Si", "Si", "Si", "Si", "Si", "Si", "Si", "Si", "Si", "Si", "Si", "Si", "Si", "Si", "Si", "Si", "Si", "Si", "Si", "Si", "Si", "Si", "Si", "Si", "Si", "Si", "Si", "Si", "Si", "Si", "Si", "Si", "Si", "Si", "Si", "Si", "Si", "Si", "Si", "Si", "Si", "Si", "Si", "Si", "Si", "Si", "Si", "Si", "Si", "Si", "Si", "Si", "Si", "Si", "Si", "Si", "Si", "Si", "Si", "Si", "Si", "Si", "Si", "Si", "Si", "Si", "Si", "Si", "Si", "Si", "Si", "Si", "Si", "Si", "Si", "Si", "Si", "Si", "Si", "Si", "Si", "Si", "Si", "Si", "Si", "Si", "Si", "Si", "Si", "Si", "Si", "Si", "Si", "Si", "Si", "Si", "Si", "Si", "Si", "Si", "Si", "Si", "Si", "Si", "Si", "Si", "Si", "Si", "Si", "Si", "Si", "Si", "Si", "Si", "Si", "Si", "Si", "Si", "Nb", "Si", "Zn", "Si", "Si", "Si", "Si", "Si", "Si", "Si", "Si", "Nb", "Zn", "Zn", "Zn", "Zn", "Zn", "Zn", "Nb", "Nb", "Zn", "Zn", "Nb", "Zn", "Zn", "Zn", "Zn", "Zn", "Zn", "Zn", "Zn", "Zn", "Zn", "Nb", "Zn", "Nb", "Zn", "Zn", "Nb", "Zn", "Zn", "Nb", "Zn", "Zn", "Zn", "Zn", "Zn", "Zn", "Zn", "Zn", "Zn", "Nb", "Nb", "Nb", "Nb", "Zn", "Zn", "Zn", "Zn", "Zn", "Zn", "Zn", "Zn", "Zn", "Zn", "Zn", "Zn", "Nb", "Nb", "Nb", "Nb", "Zn", "Zn", "Zn", "Zn", "Zn", "Zn", "Zn", "Zn", "Zn", "Zn", "Zn", "Zn", "Nb", "Nb", "Nb", "Nb", "Zn", "Zn", "Zn", "Zn"], "cartesian_positions_angstrom": [[7.128, 3.695, -14.682], [8.552, 1.206, -14.695], [-2.961, 6.132, -14.652], [2.808, 1.198, -14.694], [4.281, 3.71, -14.668], [-0.112, 1.193, -14.685], [-4.413, 8.689, -14.655], [-1.497, 3.705, -14.647], [4.263, 8.676, -14.656], [5.669, 1.18, -14.641], [-1.492, 8.686, -14.614], [1.343, 8.691, -14.625], [2.812, 6.128, -14.606], [5.699, 6.19, -14.674], [1.293, 3.713, -14.623], [-0.068, 6.189, -14.56], [-2.958, 7.776, -12.586], [2.85, 7.816, -12.579], [8.597, 2.937, -12.485], [1.381, 0.377, -12.593], [5.723, 2.811, -12.534], [2.801, 2.867, -12.444], [5.716, 7.846, -12.396], [9.888, 0.365, -12.478], [7.152, 0.544, -12.449], [-1.7, 5.478, -12.38], [7.047, 5.371, -12.416], [4.248, 0.496, -12.416], [1.605, 5.448, -12.317], [-0.114, 2.576, -12.388], [4.368, 5.373, -12.311], [-0.022, 7.963, -12.227], [1.835, 9.048, -10.583], [-1.38, 3.771, -10.549], [-1.814, 9.01, -10.551], [1.155, 3.729, -10.548], [5.81, 9.606, -10.49], [-0.08, 6.019, -10.476], [-3.987, 7.961, -10.403], [4.013, 7.894, -10.414], [6.999, 3.507, -10.481], [4.321, 2.805, -10.412], [2.355, 1.164, -10.136], [1.906, 9.921, -8.356], [-1.815, 9.921, -8.264], [5.67, 3.304, -8.352], [3.853, 6.776, -8.299], [1.926, 3.335, -8.298], [-1.907, 3.373, -8.276], [7.67, 6.77, -8.318], [-0.004, 0.018, -8.185], [0.001, 6.522, -8.181], [7.653, 4.49, -7.582], [9.568, 1.123, -7.523], [3.83, 4.513, -7.515], [5.816, 1.104, -7.488], [1.99, 1.066, -7.456], [-1.909, 7.715, -7.439], [1.894, 7.749, -7.444], [5.774, 7.797, -7.404], [0.003, 4.344, -7.367], [7.693, 4.442, -5.104], [5.77, 7.773, -5.104], [9.616, 1.11, -5.104], [0.0, 4.442, -5.104], [-1.923, 7.773, -5.104], [1.923, 1.11, -5.104], [3.846, 4.442, -5.104], [1.923, 7.773, -5.104], [5.77, 1.11, -5.104], [-1.923, 5.552, -4.318], [-3.846, 8.883, -4.318], [0.0, 2.221, -4.318], [1.923, 5.552, -4.318], [0.0, 8.883, -4.318], [3.846, 2.221, -4.318], [5.77, 5.552, -4.318], [3.846, 8.883, -4.318], [7.693, 2.221, -4.318], [-1.923, 5.552, -1.963], [-3.846, 8.883, -1.963], [0.0, 2.221, -1.963], [1.923, 5.552, -1.963], [0.0, 8.883, -1.963], [3.846, 2.221, -1.963], [5.77, 5.552, -1.963], [3.846, 8.883, -1.963], [7.693, 2.221, -1.963], [0.0, 6.662, -1.178], [-1.923, 9.993, -1.178], [1.923, 3.331, -1.178], [3.846, 6.662, -1.178], [1.923, 9.993, -1.178], [5.77, 3.331, -1.178], [-3.846, 6.662, -1.178], [0.0, 0.0, -1.178], [-1.923, 3.331, -1.178], [0.0, 6.662, 1.178], [-1.923, 9.993, 1.178], [1.923, 3.331, 1.178], [3.846, 6.662, 1.178], [1.923, 9.993, 1.178], [5.77, 3.331, 1.178], [-3.846, 6.662, 1.178], [5.77, 9.993, 1.178], [-1.923, 3.331, 1.178], [1.923, 7.773, 1.963], [5.77, 1.11, 1.963], [3.846, 4.442, 1.963], [5.77, 7.773, 1.963], [9.616, 1.11, 1.963], [7.693, 4.442, 1.963], [-1.923, 7.773, 1.963], [1.923, 1.11, 1.963], [0.0, 4.442, 1.963], [1.923, 7.773, 4.318], [5.77, 1.11, 4.318], [3.846, 4.442, 4.318], [5.77, 7.773, 4.318], [9.616, 1.11, 4.318], [7.693, 4.442, 4.318], [-1.923, 7.773, 4.318], [1.923, 1.11, 4.318], [0.0, 4.442, 4.318], [3.846, 8.883, 5.104], [7.693, 2.221, 5.104], [5.77, 5.552, 5.104], [-3.846, 8.883, 5.104], [0.0, 2.221, 5.104], [-1.923, 5.552, 5.104], [0.0, 8.883, 5.104], [3.846, 2.221, 5.104], [1.923, 5.552, 5.104], [3.84, 2.225, 7.444], [1.908, 5.539, 7.45], [-3.853, 8.851, 7.453], [3.844, 8.917, 7.457], [0.046, 8.887, 7.454], [-0.025, 2.232, 7.456], [5.769, 5.554, 7.468], [7.663, 2.238, 7.484], [-1.961, 5.544, 7.492], [-1.908, 9.972, 8.114], [3.83, 6.681, 8.163], [1.909, 3.315, 8.223], [0.02, 0.014, 8.22], [-0.018, 6.659, 8.227], [5.728, 3.348, 8.295], [9.588, 3.323, 8.299], [7.709, 0.033, 8.314], [7.668, 6.654, 8.35], [-1.843, 9.932, 10.406], [3.82, 6.69, 10.48], [0.054, 0.019, 10.562], [1.925, 3.295, 10.568], [0.016, 6.608, 10.576], [5.654, 3.369, 10.686], [9.576, 3.296, 10.683], [7.721, 0.07, 10.709], [7.646, 6.675, 10.78], [2.068, 1.038, 11.293], [1.924, 7.803, 11.324], [5.7, 1.109, 11.371], [5.664, 7.833, 11.413], [3.716, 4.55, 11.418], [-1.9, 7.793, 11.44], [-0.016, 4.362, 11.416], [7.627, 4.385, 11.507], [9.723, 1.098, 11.516], [-0.089, 6.426, 13.261], [2.827, 5.296, 13.52], [-2.765, 5.638, 13.518], [4.683, 8.316, 13.525], [2.591, 0.888, 13.588], [5.141, 0.893, 13.635], [-1.809, 8.666, 13.681], [2.3, 7.615, 13.641], [0.848, 3.927, 13.676], [7.12, 3.603, 13.726], [10.59, 0.764, 13.72], [0.907, 1.858, 15.346], [6.808, 6.769, 15.472], [5.376, 4.47, 15.418], [-3.463, 9.184, 15.474], [-0.095, 9.231, 15.449], [3.886, 2.068, 15.475], [2.569, 9.482, 15.576], [3.92, 6.816, 15.505], [6.721, 1.936, 15.498], [-0.504, 4.445, 15.555], [9.548, 1.944, 15.584], [-1.732, 6.893, 15.601], [2.537, 4.305, 15.703], [8.366, 4.384, 15.688], [5.411, 9.248, 15.683], [1.059, 6.822, 15.73], [2.494, 1.036, 17.672], [1.054, 3.511, 17.734], [-1.811, 8.608, 17.748], [5.402, 6.02, 17.761], [3.94, 8.524, 17.758], [5.362, 1.019, 17.729], [4.017, 3.506, 17.729], [-0.376, 1.05, 17.745], [-4.669, 8.514, 17.753], [6.834, 3.549, 17.759], [8.262, 1.073, 17.792], [1.067, 8.574, 17.781], [2.515, 6.037, 17.778], [-3.261, 6.047, 17.805], [-1.791, 3.549, 17.768], [-0.366, 6.044, 17.835], [-0.362, 2.704, 19.965], [-3.244, 7.711, 19.968], [5.408, 2.701, 19.957], [2.53, 7.699, 19.957], [-1.814, 5.208, 19.979], [1.075, 0.223, 19.942], [3.955, 5.193, 19.955], [6.831, 0.221, 19.964], [6.837, 5.208, 19.968], [9.731, 0.212, 19.946], [1.083, 5.198, 19.969], [3.939, 0.228, 19.937], [8.282, 2.719, 19.967], [5.397, 7.703, 19.95], [2.516, 2.705, 19.934], [-0.37, 7.723, 19.971], [8.288, 4.376, 22.162], [5.408, 9.38, 22.149], [2.521, 4.37, 22.154], [-0.388, 9.386, 22.156], [6.846, 6.892, 22.148], [9.732, 1.88, 22.152], [1.075, 6.877, 22.146], [3.954, 1.882, 22.15], [3.964, 6.871, 22.141], [6.842, 1.872, 22.154], [-1.807, 6.881, 22.154], [1.084, 1.882, 22.156], [5.398, 4.372, 22.153], [2.521, 9.373, 22.143], [-0.368, 4.377, 22.162], [-3.254, 9.384, 22.154], [5.409, 6.048, 24.325], [8.299, 1.048, 24.336], [-0.367, 6.05, 24.339], [2.518, 1.042, 24.373], [3.969, 8.539, 24.328], [6.848, 3.523, 24.336], [-1.816, 8.529, 24.357], [1.074, 3.538, 24.351], [1.078, 8.555, 24.331], [3.958, 3.54, 24.349], [-4.7, 8.563, 24.362], [-1.809, 3.538, 24.354], [2.508, 6.047, 24.332], [5.387, 1.042, 24.35], [-3.255, 6.053, 24.337], [-0.353, 1.056, 24.361]]}}, {"contact_face": "(111)", "contact_strains_percent": [6.5, 6.5], "area_angstrom2": 89.7, "formula": "Nb19Si113Zn64", "electron_barrier_eV": 0.53, "hole_barrier_eV": 0.59, "interface_energy_J_per_m2": 0.82, "k_mesh": [4, 4, 1], "largest_force_eV_per_angstrom": 0.149, "relaxation_settled": true, "thickest_mixed_layer_angstrom": 0.3, "contact_atoms": 83, "contact_atoms_over_3.6_angstrom_from_the_semiconductors": 57, "structure_from_the_learned_potential": {"lattice_angstrom": [[-1.923, 9.993, 0.0], [-7.693, -6.662, 0.0], [-4.056, 0.188, 40.104]], "species": ["Zn", "Nb", "Zn", "Nb", "Zn", "Zn", "Zn", "Zn", "Zn", "Zn", "Zn", "Nb", "Zn", "Zn", "Si", "Zn", "Zn", "Zn", "Zn", "Zn", "Zn", "Zn", "Nb", "Nb", "Si", "Si", "Si", "Si", "Si", "Si", "Si", "Si", "Si", "Si", "Si", "Si", "Si", "Si", "Si", "Si", "Si", "Si", "Si", "Si", "Si", "Si", "Si", "Si", "Si", "Si", "Si", "Si", "Si", "Si", "Si", "Si", "Si", "Si", "Si", "Si", "Si", "Si", "Si", "Si", "Si", "Si", "Si", "Si", "Si", "Si", "Si", "Si", "Si", "Si", "Si", "Si", "Si", "Si", "Si", "Si", "Si", "Si", "Si", "Si", "Si", "Si", "Si", "Si", "Si", "Si", "Si", "Si", "Si", "Si", "Si", "Si", "Si", "Si", "Si", "Si", "Si", "Si", "Si", "Si", "Si", "Si", "Si", "Si", "Si", "Si", "Si", "Si", "Si", "Si", "Si", "Si", "Si", "Si", "Si", "Si", "Si", "Si", "Si", "Si", "Si", "Si", "Si", "Si", "Si", "Si", "Si", "Si", "Si", "Si", "Si", "Si", "Nb", "Nb", "Zn", "Zn", "Zn", "Zn", "Zn", "Zn", "Zn", "Zn", "Zn", "Zn", "Zn", "Zn", "Zn", "Zn", "Zn", "Zn", "Zn", "Zn", "Zn", "Nb", "Nb", "Nb", "Zn", "Zn", "Zn", "Zn", "Zn", "Zn", "Zn", "Zn", "Zn", "Nb", "Nb", "Nb", "Zn", "Zn", "Zn", "Zn", "Zn", "Zn", "Zn", "Zn", "Zn", "Nb", "Nb", "Nb", "Zn", "Zn", "Zn", "Zn", "Zn", "Zn", "Zn", "Zn", "Zn", "Nb", "Nb", "Nb"], "cartesian_positions_angstrom": [[-5.827, -4.118, -15.77], [-4.926, 6.502, -15.755], [-2.142, -0.691, -15.756], [-6.828, 0.909, -15.744], [-4.895, -1.26, -15.741], [-3.992, 1.452, -15.741], [-5.977, 3.706, -15.737], [-2.06, 7.157, -15.749], [-3.08, 4.168, -15.732], [-8.78, 3.13, -15.725], [-7.91, -1.832, -15.652], [-1.046, 2.0, -15.661], [-2.301, 5.591, -13.827], [-6.558, -0.851, -13.71], [-7.366, -3.647, -13.7], [-4.904, 4.819, -13.661], [-8.381, 1.497, -13.671], [-2.688, 2.525, -13.655], [-3.946, 7.72, -13.636], [-5.588, 2.107, -13.614], [-4.696, -2.938, -13.595], [-0.876, 0.228, -13.581], [-7.624, 4.239, -13.443], [-3.778, -0.106, -13.356], [-3.87, 2.16, -11.498], [-1.924, 5.537, -11.496], [-5.672, -1.133, -11.446], [-1.901, -1.085, -11.45], [-7.71, 2.293, -11.395], [-7.582, -4.363, -11.402], [-5.841, 5.464, -11.382], [-7.671, -0.003, -10.711], [-1.923, 3.32, -10.675], [-3.852, 6.631, -10.666], [-7.69, -6.608, -10.593], [-3.807, -0.005, -10.588], [-5.752, 3.276, -10.545], [-5.716, -3.295, -10.488], [-7.692, 0.006, -8.313], [-1.918, 3.329, -8.29], [-3.846, 6.658, -8.284], [-0.005, 0.02, -8.233], [-3.834, -0.0, -8.224], [-5.755, 3.311, -8.203], [-5.756, -3.312, -8.169], [-1.92, 7.772, -7.486], [-7.705, -2.202, -7.469], [-3.83, 4.444, -7.469], [-5.78, 1.091, -7.461], [-1.918, 1.13, -7.456], [-7.684, 4.441, -7.453], [-3.818, -2.222, -7.448], [-7.693, -2.221, -5.104], [-1.923, 7.773, -5.104], [-5.77, 1.11, -5.104], [-7.693, 4.442, -5.104], [-1.923, 1.11, -5.104], [-3.846, 4.442, -5.104], [-3.846, -2.221, -5.104], [-5.77, -1.11, -4.318], [-7.693, 2.221, -4.318], [-3.846, 2.221, -4.318], [-5.77, 5.552, -4.318], [-7.693, -4.442, -4.318], [-1.923, 5.552, -4.318], [-1.923, -1.11, -4.318], [-5.77, -1.11, -1.963], [-7.693, 2.221, -1.963], [-3.846, 2.221, -1.963], [-5.77, 5.552, -1.963], [-7.693, -4.442, -1.963], [-1.923, 5.552, -1.963], [-1.923, -1.11, -1.963], [-3.846, 0.0, -1.178], [-5.77, 3.331, -1.178], [-1.923, 3.331, -1.178], [-3.846, 6.662, -1.178], [-5.77, -3.331, -1.178], [-7.693, 0.0, -1.178], [-1.923, 9.993, -1.178], [-3.846, 0.0, 1.178], [-5.77, 3.331, 1.178], [-1.923, 3.331, 1.178], [-3.846, 6.662, 1.178], [-5.77, -3.331, 1.178], [-7.693, 0.0, 1.178], [-1.923, 9.993, 1.178], [-1.923, 1.11, 1.963], [-3.846, 4.442, 1.963], [-7.693, -2.221, 1.963], [-1.923, 7.773, 1.963], [-3.846, -2.221, 1.963], [-5.77, 1.11, 1.963], [-7.693, 4.442, 1.963], [-1.923, 1.11, 4.318], [-3.846, 4.442, 4.318], [-7.693, -2.221, 4.318], [-1.923, 7.773, 4.318], [-3.846, -2.221, 4.318], [-5.77, 1.11, 4.318], [-7.693, 4.442, 4.318], [-7.693, -4.442, 5.104], [-1.923, 5.552, 5.104], [-5.77, -1.11, 5.104], [-7.693, 2.221, 5.104], [-1.923, -1.11, 5.104], [-3.846, 2.221, 5.104], [-5.77, 5.552, 5.104], [-5.777, 5.549, 7.451], [-5.764, -1.096, 7.459], [-1.921, 5.529, 7.457], [-7.724, 2.221, 7.458], [-3.841, 2.205, 7.475], [-1.924, -1.093, 7.474], [-7.718, -4.446, 7.476], [-5.789, 3.311, 8.184], [-3.833, 6.66, 8.182], [-5.786, -3.317, 8.192], [-7.7, -0.002, 8.237], [-3.854, -0.01, 8.303], [-9.618, 3.334, 8.305], [-1.937, 3.332, 8.305], [-5.812, 3.31, 10.518], [-3.831, 6.648, 10.514], [-5.782, -3.3, 10.53], [-7.706, -0.004, 10.613], [-3.869, -0.021, 10.699], [-9.61, 3.332, 10.701], [-1.951, 3.35, 10.703], [-3.973, 4.465, 11.385], [-7.635, 4.518, 11.389], [-3.821, -2.325, 11.388], [-1.936, 7.708, 11.483], [-5.838, 1.138, 11.485], [-7.654, -2.192, 11.494], [-1.939, 1.11, 11.49], [-7.716, 0.004, 13.364], [-5.809, 5.564, 13.398], [-2.903, 6.164, 13.585], [-6.726, 2.755, 13.586], [-5.844, -2.234, 13.593], [-1.045, 4.022, 13.675], [-1.821, 8.861, 13.672], [-4.92, 0.467, 13.68], [-6.62, -5.02, 13.685], [-3.009, -1.766, 13.687], [-3.922, 3.49, 13.687], [-1.938, 1.084, 13.853], [-0.613, 2.277, 15.708], [-3.619, 1.71, 15.707], [-4.538, 6.631, 15.714], [-1.623, -0.637, 15.716], [-5.44, -3.878, 15.717], [-5.498, 3.928, 15.715], [-6.484, 1.098, 15.743], [-1.583, 7.195, 15.744], [-7.398, -1.604, 15.747], [-4.555, -1.106, 15.765], [-8.346, 3.309, 15.764], [-2.578, 4.486, 15.77], [-3.217, 0.026, 17.873], [-1.294, 5.568, 17.919], [-7.074, 4.46, 17.906], [-6.126, -0.536, 17.919], [-4.209, 5.004, 17.91], [-0.38, 0.57, 17.873], [-4.191, -2.786, 17.91], [-2.266, 2.757, 17.879], [-8.041, 1.662, 17.919], [-7.076, -3.314, 17.882], [-5.171, 2.24, 17.884], [-3.237, 7.757, 17.882], [-5.798, -2.217, 20.051], [-3.87, 3.342, 20.061], [-1.969, 8.888, 20.041], [-1.001, 3.898, 20.056], [-6.76, 2.793, 20.063], [-2.917, -1.662, 20.048], [-6.762, -4.989, 20.044], [-4.833, 0.581, 20.048], [-2.912, 6.104, 20.061], [-1.958, 1.116, 20.055], [-7.715, 0.016, 20.07], [-5.796, 5.548, 20.072], [-0.658, 2.237, 22.186], [-6.429, 1.152, 22.219], [-4.529, 6.66, 22.231], [-3.546, 1.679, 22.217], [-1.629, 7.218, 22.197], [-5.454, -3.891, 22.222], [-1.644, -0.557, 22.202], [-7.404, -1.656, 22.202], [-5.473, 3.892, 22.263], [-4.534, -1.077, 22.204], [-2.604, 4.458, 22.243], [-8.401, 3.333, 22.209]]}, "structure_relaxed_in_r2scan": {"lattice_angstrom": [[-1.923, 9.993, 0.0], [-7.693, -6.662, 0.0], [-4.007, 0.188, 40.169]], "species": ["Zn", "Nb", "Zn", "Nb", "Zn", "Zn", "Zn", "Zn", "Zn", "Zn", "Zn", "Nb", "Zn", "Zn", "Si", "Zn", "Zn", "Zn", "Zn", "Zn", "Zn", "Zn", "Nb", "Nb", "Si", "Si", "Si", "Si", "Si", "Si", "Si", "Si", "Si", "Si", "Si", "Si", "Si", "Si", "Si", "Si", "Si", "Si", "Si", "Si", "Si", "Si", "Si", "Si", "Si", "Si", "Si", "Si", "Si", "Si", "Si", "Si", "Si", "Si", "Si", "Si", "Si", "Si", "Si", "Si", "Si", "Si", "Si", "Si", "Si", "Si", "Si", "Si", "Si", "Si", "Si", "Si", "Si", "Si", "Si", "Si", "Si", "Si", "Si", "Si", "Si", "Si", "Si", "Si", "Si", "Si", "Si", "Si", "Si", "Si", "Si", "Si", "Si", "Si", "Si", "Si", "Si", "Si", "Si", "Si", "Si", "Si", "Si", "Si", "Si", "Si", "Si", "Si", "Si", "Si", "Si", "Si", "Si", "Si", "Si", "Si", "Si", "Si", "Si", "Si", "Si", "Si", "Si", "Si", "Si", "Si", "Si", "Si", "Si", "Si", "Si", "Si", "Nb", "Nb", "Zn", "Zn", "Zn", "Zn", "Zn", "Zn", "Zn", "Zn", "Zn", "Zn", "Zn", "Zn", "Zn", "Zn", "Zn", "Zn", "Zn", "Zn", "Zn", "Nb", "Nb", "Nb", "Zn", "Zn", "Zn", "Zn", "Zn", "Zn", "Zn", "Zn", "Zn", "Nb", "Nb", "Nb", "Zn", "Zn", "Zn", "Zn", "Zn", "Zn", "Zn", "Zn", "Zn", "Nb", "Nb", "Nb", "Zn", "Zn", "Zn", "Zn", "Zn", "Zn", "Zn", "Zn", "Zn", "Nb", "Nb", "Nb"], "cartesian_positions_angstrom": [[-5.87, -4.164, -15.806], [-4.95, 6.501, -15.748], [-2.186, -0.686, -15.767], [-6.876, 0.902, -15.764], [-4.928, -1.251, -15.752], [-4.036, 1.456, -15.728], [-6.0, 3.69, -15.759], [-2.095, 7.141, -15.764], [-3.127, 4.141, -15.73], [-8.799, 3.134, -15.769], [-7.921, -1.847, -15.672], [-1.087, 2.014, -15.672], [-2.493, 5.628, -13.812], [-6.566, -0.849, -13.719], [-7.373, -3.606, -13.717], [-5.038, 4.829, -13.651], [-8.433, 1.533, -13.684], [-2.686, 2.497, -13.636], [-4.014, 7.755, -13.628], [-5.663, 2.1, -13.588], [-4.749, -2.917, -13.598], [-0.902, 0.236, -13.588], [-7.71, 4.249, -13.452], [-3.803, -0.097, -13.371], [-3.872, 2.155, -11.489], [-1.942, 5.54, -11.498], [-5.671, -1.127, -11.455], [-1.916, -1.084, -11.457], [-7.668, 2.317, -11.404], [-7.595, -4.345, -11.421], [-5.853, 5.43, -11.365], [-7.68, 0.007, -10.726], [-1.924, 3.324, -10.674], [-3.871, 6.626, -10.661], [-7.677, -6.62, -10.626], [-3.809, -0.001, -10.566], [-5.729, 3.266, -10.491], [-5.717, -3.297, -10.504], [-7.691, 0.007, -8.326], [-1.913, 3.324, -8.292], [-3.849, 6.66, -8.286], [-0.0, 0.026, -8.251], [-3.829, -0.005, -8.209], [-5.734, 3.301, -8.164], [-5.753, -3.314, -8.177], [-1.917, 7.777, -7.495], [-7.7, -2.205, -7.476], [-3.816, 4.447, -7.461], [-5.777, 1.079, -7.453], [-1.91, 1.127, -7.456], [-7.677, 4.437, -7.455], [-3.817, -2.227, -7.446], [-7.693, -2.221, -5.104], [-1.923, 7.773, -5.104], [-5.77, 1.11, -5.104], [-7.693, 4.442, -5.104], [-1.923, 1.11, -5.104], [-3.846, 4.442, -5.104], [-3.846, -2.221, -5.104], [-5.77, -1.11, -4.318], [-7.693, 2.221, -4.318], [-3.846, 2.221, -4.318], [-5.77, 5.552, -4.318], [-7.693, -4.442, -4.318], [-1.923, 5.552, -4.318], [-1.923, -1.11, -4.318], [-5.77, -1.11, -1.963], [-7.693, 2.221, -1.963], [-3.846, 2.221, -1.963], [-5.77, 5.552, -1.963], [-7.693, -4.442, -1.963], [-1.923, 5.552, -1.963], [-1.923, -1.11, -1.963], [-3.846, 0.0, -1.178], [-5.77, 3.331, -1.178], [-1.923, 3.331, -1.178], [-3.846, 6.662, -1.178], [-5.77, -3.331, -1.178], [-7.693, 0.0, -1.178], [-1.923, 9.993, -1.178], [-3.846, 0.0, 1.178], [-5.77, 3.331, 1.178], [-1.923, 3.331, 1.178], [-3.846, 6.662, 1.178], [-5.77, -3.331, 1.178], [-7.693, 0.0, 1.178], [-1.923, 9.993, 1.178], [-1.923, 1.11, 1.963], [-3.846, 4.442, 1.963], [-7.693, -2.221, 1.963], [-1.923, 7.773, 1.963], [-3.846, -2.221, 1.963], [-5.77, 1.11, 1.963], [-7.693, 4.442, 1.963], [-1.923, 1.11, 4.318], [-3.846, 4.442, 4.318], [-7.693, -2.221, 4.318], [-1.923, 7.773, 4.318], [-3.846, -2.221, 4.318], [-5.77, 1.11, 4.318], [-7.693, 4.442, 4.318], [-7.693, -4.442, 5.104], [-1.923, 5.552, 5.104], [-5.77, -1.11, 5.104], [-7.693, 2.221, 5.104], [-1.923, -1.11, 5.104], [-3.846, 2.221, 5.104], [-5.77, 5.552, 5.104], [-5.776, 5.554, 7.451], [-5.761, -1.086, 7.452], [-1.919, 5.53, 7.451], [-7.725, 2.226, 7.451], [-3.839, 2.206, 7.476], [-1.923, -1.088, 7.475], [-7.722, -4.442, 7.476], [-5.787, 3.307, 8.175], [-3.825, 6.667, 8.172], [-5.792, -3.306, 8.174], [-7.7, 0.002, 8.22], [-3.854, -0.01, 8.314], [-9.612, 3.338, 8.309], [-1.941, 3.34, 8.315], [-5.813, 3.308, 10.506], [-3.82, 6.657, 10.502], [-5.793, -3.285, 10.506], [-7.705, 0.002, 10.585], [-3.858, -0.039, 10.709], [-9.592, 3.358, 10.7], [-1.979, 3.355, 10.71], [-4.001, 4.489, 11.387], [-7.606, 4.545, 11.38], [-3.823, -2.355, 11.385], [-1.923, 7.722, 11.47], [-5.835, 1.132, 11.477], [-7.666, -2.178, 11.477], [-1.932, 1.111, 11.487], [-7.717, 0.001, 13.391], [-5.796, 5.566, 13.453], [-2.921, 6.186, 13.597], [-6.699, 2.756, 13.595], [-5.844, -2.252, 13.59], [-1.062, 4.073, 13.658], [-1.776, 8.842, 13.661], [-4.952, 0.427, 13.667], [-6.557, -5.03, 13.683], [-3.024, -1.814, 13.691], [-3.95, 3.535, 13.696], [-1.889, 1.072, 13.869], [-0.587, 2.301, 15.727], [-3.64, 1.707, 15.712], [-4.535, 6.62, 15.764], [-1.604, -0.666, 15.739], [-5.432, -3.874, 15.756], [-5.512, 3.929, 15.763], [-6.494, 1.096, 15.752], [-1.578, 7.18, 15.754], [-7.39, -1.6, 15.749], [-4.532, -1.085, 15.774], [-8.372, 3.31, 15.768], [-2.57, 4.455, 15.78], [-3.204, 0.03, 17.911], [-1.29, 5.55, 17.942], [-7.089, 4.456, 17.939], [-6.113, -0.534, 17.937], [-4.203, 4.985, 17.94], [-0.379, 0.57, 17.909], [-4.179, -2.775, 17.942], [-2.255, 2.737, 17.908], [-8.046, 1.666, 17.941], [-7.074, -3.322, 17.909], [-5.156, 2.23, 17.907], [-3.232, 7.761, 17.917], [-5.795, -2.224, 20.091], [-3.868, 3.339, 20.095], [-1.946, 8.888, 20.083], [-0.992, 3.892, 20.092], [-6.748, 2.783, 20.09], [-2.914, -1.663, 20.085], [-6.753, -4.992, 20.085], [-4.831, 0.572, 20.086], [-2.904, 6.098, 20.095], [-1.947, 1.115, 20.094], [-7.708, 0.009, 20.099], [-5.791, 5.547, 20.106], [-0.626, 2.225, 22.23], [-6.43, 1.151, 22.257], [-4.517, 6.65, 22.265], [-3.556, 1.684, 22.246], [-1.625, 7.204, 22.242], [-5.447, -3.895, 22.271], [-1.632, -0.572, 22.232], [-7.39, -1.666, 22.241], [-5.471, 3.89, 22.299], [-4.513, -1.088, 22.26], [-2.589, 4.44, 22.294], [-8.369, 3.324, 22.265]]}}, {"contact_face": "(111)", "contact_strains_percent": [6.5, 6.5], "area_angstrom2": 89.7, "formula": "Nb21Si110Zn63", "electron_barrier_eV": 0.51, "hole_barrier_eV": 0.61, "interface_energy_J_per_m2": 0.96, "k_mesh": [4, 4, 1], "largest_force_eV_per_angstrom": 0.076, "relaxation_settled": true, "thickest_mixed_layer_angstrom": 0.0, "contact_atoms": 84, "contact_atoms_over_3.6_angstrom_from_the_semiconductors": 60, "structure_from_the_learned_potential": {"lattice_angstrom": [[-1.923, 9.993, 0.0], [-7.693, -6.662, 0.0], [-0.018, -2.225, 39.381]], "species": ["Nb", "Nb", "Nb", "Zn", "Zn", "Zn", "Zn", "Zn", "Zn", "Zn", "Zn", "Zn", "Zn", "Zn", "Zn", "Zn", "Zn", "Zn", "Zn", "Zn", "Zn", "Nb", "Nb", "Nb", "Si", "Si", "Si", "Si", "Si", "Si", "Si", "Si", "Si", "Si", "Si", "Si", "Si", "Si", "Si", "Si", "Si", "Si", "Si", "Si", "Si", "Si", "Si", "Si", "Si", "Si", "Si", "Si", "Si", "Si", "Si", "Si", "Si", "Si", "Si", "Si", "Si", "Si", "Si", "Si", "Si", "Si", "Si", "Si", "Si", "Si", "Si", "Si", "Si", "Si", "Si", "Si", "Si", "Si", "Si", "Si", "Si", "Si", "Si", "Si", "Si", "Si", "Si", "Si", "Si", "Si", "Si", "Si", "Si", "Si", "Si", "Si", "Si", "Si", "Si", "Si", "Si", "Si", "Si", "Si", "Si", "Si", "Si", "Si", "Si", "Si", "Si", "Si", "Si", "Si", "Si", "Si", "Si", "Si", "Si", "Si", "Si", "Si", "Si", "Si", "Si", "Si", "Si", "Si", "Si", "Si", "Si", "Si", "Si", "Si", "Nb", "Nb", "Nb", "Zn", "Zn", "Zn", "Zn", "Zn", "Zn", "Zn", "Zn", "Zn", "Zn", "Zn", "Zn", "Zn", "Zn", "Zn", "Zn", "Zn", "Zn", "Nb", "Nb", "Nb", "Zn", "Zn", "Zn", "Zn", "Zn", "Zn", "Nb", "Nb", "Nb", "Zn", "Zn", "Zn", "Zn", "Zn", "Zn", "Zn", "Zn", "Zn", "Nb", "Nb", "Nb", "Zn", "Zn", "Zn", "Zn", "Zn", "Zn", "Zn", "Zn", "Zn", "Nb", "Nb", "Nb", "Zn", "Zn", "Zn"], "cartesian_positions_angstrom": [[-2.576, -0.004, -15.418], [-8.326, -1.084, -15.42], [-6.389, 4.436, -15.42], [-5.443, -0.503, -15.389], [-7.321, 1.649, -15.387], [-4.517, 2.201, -15.384], [-3.521, 5.023, -15.367], [-3.495, -2.78, -15.367], [-2.575, 7.767, -15.365], [-7.373, -6.032, -15.329], [-1.528, 2.755, -15.329], [-6.46, -3.366, -15.327], [-6.776, -1.663, -13.358], [-2.843, 1.63, -13.357], [-7.662, 3.385, -13.357], [-1.932, 4.372, -13.335], [-4.854, -3.831, -13.337], [-0.882, -0.524, -13.331], [-4.802, 3.943, -13.245], [-3.79, -1.131, -13.243], [-8.698, 0.53, -13.245], [-5.762, 1.112, -13.086], [-3.839, 6.667, -13.081], [-7.682, -4.438, -12.786], [-7.681, 2.168, -11.248], [-5.708, -1.078, -11.246], [-3.892, 2.254, -11.246], [-5.659, 5.593, -11.235], [-1.992, 5.62, -11.233], [-1.933, -1.214, -11.233], [-1.717, 3.21, -10.893], [-7.676, -6.425, -10.892], [-5.968, -3.438, -10.893], [-5.796, 3.349, -10.481], [-7.673, -0.03, -10.488], [-3.81, 0.029, -10.482], [-3.833, 6.663, -10.312], [-1.861, 3.302, -8.408], [-7.69, -6.6, -8.408], [-5.817, -3.363, -8.407], [-5.765, 3.343, -8.151], [-7.696, -0.005, -8.155], [-3.832, -0.002, -8.152], [-3.842, 6.664, -8.033], [-7.72, 4.462, -7.48], [-7.689, -2.258, -7.48], [-1.884, 1.128, -7.48], [-3.773, 4.39, -7.466], [-1.906, 7.856, -7.467], [-3.921, -2.25, -7.466], [-5.766, 1.111, -7.428], [-7.693, -2.221, -5.104], [-1.923, 7.773, -5.104], [-5.77, 1.11, -5.104], [-7.693, 4.442, -5.104], [-1.923, 1.11, -5.104], [-3.846, 4.442, -5.104], [-3.846, -2.221, -5.104], [-5.77, -1.11, -4.318], [-7.693, 2.221, -4.318], [-3.846, 2.221, -4.318], [-5.77, 5.552, -4.318], [-7.693, -4.442, -4.318], [-1.923, 5.552, -4.318], [-1.923, -1.11, -4.318], [-5.77, -1.11, -1.963], [-7.693, 2.221, -1.963], [-3.846, 2.221, -1.963], [-5.77, 5.552, -1.963], [-7.693, -4.442, -1.963], [-1.923, 5.552, -1.963], [-1.923, -1.11, -1.963], [-3.846, 0.0, -1.178], [-5.77, 3.331, -1.178], [-1.923, 3.331, -1.178], [-3.846, 6.662, -1.178], [-5.77, -3.331, -1.178], [-7.693, 0.0, -1.178], [-1.923, 9.993, -1.178], [-3.846, 0.0, 1.178], [-5.77, 3.331, 1.178], [-1.923, 3.331, 1.178], [-3.846, 6.662, 1.178], [-5.77, -3.331, 1.178], [-7.693, 0.0, 1.178], [-1.923, 9.993, 1.178], [-1.923, 1.11, 1.963], [-3.846, 4.442, 1.963], [-7.693, -2.221, 1.963], [-1.923, 7.773, 1.963], [-3.846, -2.221, 1.963], [-5.77, 1.11, 1.963], [-7.693, 4.442, 1.963], [-1.923, 1.11, 4.318], [-3.846, 4.442, 4.318], [-7.693, -2.221, 4.318], [-1.923, 7.773, 4.318], [-3.846, -2.221, 4.318], [-5.77, 1.11, 4.318], [-7.693, 4.442, 4.318], [-7.693, -4.442, 5.104], [-1.923, 5.552, 5.104], [-5.77, -1.11, 5.104], [-7.693, 2.221, 5.104], [-1.923, -1.11, 5.104], [-3.846, 2.221, 5.104], [-5.77, 5.552, 5.104], [-5.776, -1.114, 7.427], [-7.619, 2.25, 7.465], [-1.941, -1.198, 7.466], [-7.765, -4.392, 7.466], [-1.963, 5.533, 7.478], [-3.848, 2.255, 7.478], [-5.746, 5.528, 7.479], [-9.622, 3.328, 8.028], [-7.709, 0.002, 8.148], [-3.844, 0.002, 8.151], [-5.776, -3.344, 8.154], [-5.721, 3.36, 8.404], [-3.852, 6.595, 8.406], [-1.984, 3.359, 8.404], [-9.624, 3.331, 10.31], [-7.729, -0.023, 10.479], [-3.865, 0.033, 10.483], [-5.746, -3.339, 10.487], [-5.575, 3.44, 10.886], [-2.128, 3.449, 10.886], [-3.865, 6.428, 10.888], [-1.917, 7.875, 11.226], [-1.851, 1.038, 11.229], [-7.802, 4.405, 11.232], [-7.655, -2.247, 11.239], [-5.831, 1.078, 11.244], [-3.856, -2.163, 11.246], [-3.854, 4.437, 12.782], [-1.934, 9.99, 13.077], [-5.777, -1.12, 13.081], [-2.847, -0.532, 13.237], [-7.753, 1.133, 13.238], [-6.745, -3.946, 13.241], [-2.96, 7.195, 13.333], [-6.687, 3.828, 13.331], [-1.921, 2.286, 13.332], [-5.795, 6.603, 13.352], [-1.001, 5.035, 13.353], [-4.768, 1.674, 13.355], [-4.167, 6.035, 15.324], [-2.319, 3.907, 15.323], [-5.082, 3.374, 15.325], [-0.329, 1.641, 15.361], [-8.043, 2.779, 15.361], [-3.198, 8.893, 15.363], [-6.098, 0.505, 15.378], [-4.217, -1.652, 15.378], [-7.024, -2.2, 15.381], [-5.157, -4.434, 15.413], [-3.222, 1.084, 15.415], [-8.968, 0.003, 15.416], [-1.6, 0.543, 17.541], [-5.444, 4.988, 17.518], [-7.375, -0.558, 17.547], [-3.54, 2.788, 17.518], [-5.463, -2.776, 17.547], [-1.611, 8.339, 17.541], [-6.416, 2.222, 17.502], [-0.663, 3.331, 17.503], [-4.499, 7.76, 17.503], [-4.5, -0.008, 17.55], [-8.357, 4.434, 17.543], [-2.587, 5.539, 17.522], [-4.812, 1.665, 19.687], [-6.747, -3.892, 19.688], [-2.894, 7.214, 19.688], [-6.742, 3.884, 19.688], [-0.977, 4.998, 19.687], [-2.89, -0.561, 19.689], [-1.936, 9.99, 19.697], [-3.86, 4.438, 19.679], [-5.782, -1.114, 19.688], [-7.701, 1.116, 19.691], [-1.933, 2.22, 19.69], [-5.78, 6.656, 19.689], [-8.038, 2.78, 21.855], [-2.266, 3.894, 21.833], [-4.181, -1.668, 21.826], [-0.327, 1.648, 21.855], [-4.178, 6.09, 21.833], [-6.095, 0.549, 21.828], [-3.208, 1.106, 21.875], [-7.072, 5.545, 21.874], [-1.295, 6.671, 21.875], [-3.202, 8.895, 21.858], [-5.125, 3.339, 21.836], [-7.06, -2.214, 21.829]]}, "structure_relaxed_in_r2scan": {"lattice_angstrom": [[-1.923, 9.993, 0.0], [-7.693, -6.662, 0.0], [-0.018, -2.223, 39.401]], "species": ["Nb", "Nb", "Nb", "Zn", "Zn", "Zn", "Zn", "Zn", "Zn", "Zn", "Zn", "Zn", "Zn", "Zn", "Zn", "Zn", "Zn", "Zn", "Zn", "Zn", "Zn", "Nb", "Nb", "Nb", "Si", "Si", "Si", "Si", "Si", "Si", "Si", "Si", "Si", "Si", "Si", "Si", "Si", "Si", "Si", "Si", "Si", "Si", "Si", "Si", "Si", "Si", "Si", "Si", "Si", "Si", "Si", "Si", "Si", "Si", "Si", "Si", "Si", "Si", "Si", "Si", "Si", "Si", "Si", "Si", "Si", "Si", "Si", "Si", "Si", "Si", "Si", "Si", "Si", "Si", "Si", "Si", "Si", "Si", "Si", "Si", "Si", "Si", "Si", "Si", "Si", "Si", "Si", "Si", "Si", "Si", "Si", "Si", "Si", "Si", "Si", "Si", "Si", "Si", "Si", "Si", "Si", "Si", "Si", "Si", "Si", "Si", "Si", "Si", "Si", "Si", "Si", "Si", "Si", "Si", "Si", "Si", "Si", "Si", "Si", "Si", "Si", "Si", "Si", "Si", "Si", "Si", "Si", "Si", "Si", "Si", "Si", "Si", "Si", "Si", "Nb", "Nb", "Nb", "Zn", "Zn", "Zn", "Zn", "Zn", "Zn", "Zn", "Zn", "Zn", "Zn", "Zn", "Zn", "Zn", "Zn", "Zn", "Zn", "Zn", "Zn", "Nb", "Nb", "Nb", "Zn", "Zn", "Zn", "Zn", "Zn", "Zn", "Nb", "Nb", "Nb", "Zn", "Zn", "Zn", "Zn", "Zn", "Zn", "Zn", "Zn", "Zn", "Nb", "Nb", "Nb", "Zn", "Zn", "Zn", "Zn", "Zn", "Zn", "Zn", "Zn", "Zn", "Nb", "Nb", "Nb", "Zn", "Zn", "Zn"], "cartesian_positions_angstrom": [[-2.598, 0.008, -15.396], [-8.3, -1.076, -15.397], [-6.389, 4.402, -15.397], [-5.443, -0.527, -15.379], [-7.339, 1.65, -15.381], [-4.504, 2.21, -15.38], [-3.52, 5.017, -15.368], [-3.495, -2.79, -15.372], [-2.578, 7.766, -15.366], [-7.384, -6.028, -15.337], [-1.52, 2.753, -15.337], [-6.464, -3.384, -15.336], [-6.75, -1.687, -13.342], [-2.86, 1.654, -13.342], [-7.689, 3.36, -13.34], [-1.95, 4.368, -13.335], [-4.852, -3.82, -13.338], [-0.872, -0.538, -13.334], [-4.79, 3.955, -13.225], [-3.786, -1.158, -13.23], [-8.713, 0.537, -13.225], [-5.764, 1.103, -13.119], [-3.841, 6.665, -13.033], [-7.691, -4.437, -12.78], [-7.689, 2.134, -11.222], [-5.69, -1.071, -11.225], [-3.917, 2.28, -11.225], [-5.694, 5.607, -11.23], [-2.004, 5.588, -11.227], [-1.902, -1.194, -11.227], [-1.726, 3.187, -10.887], [-7.65, -6.422, -10.884], [-5.988, -3.424, -10.887], [-5.827, 3.359, -10.469], [-7.681, -0.067, -10.476], [-3.788, 0.048, -10.488], [-3.844, 6.666, -10.319], [-1.867, 3.301, -8.412], [-7.687, -6.598, -8.412], [-5.82, -3.36, -8.411], [-5.774, 3.354, -8.135], [-7.704, -0.015, -8.14], [-3.825, 0.002, -8.146], [-3.845, 6.665, -8.026], [-7.727, 4.468, -7.473], [-7.692, -2.264, -7.475], [-1.88, 1.13, -7.477], [-3.776, 4.391, -7.469], [-1.908, 7.857, -7.47], [-3.921, -2.247, -7.471], [-5.768, 1.112, -7.435], [-7.693, -2.221, -5.104], [-1.923, 7.773, -5.104], [-5.77, 1.11, -5.104], [-7.693, 4.442, -5.104], [-1.923, 1.11, -5.104], [-3.846, 4.442, -5.104], [-3.846, -2.221, -5.104], [-5.77, -1.11, -4.318], [-7.693, 2.221, -4.318], [-3.846, 2.221, -4.318], [-5.77, 5.552, -4.318], [-7.693, -4.442, -4.318], [-1.923, 5.552, -4.318], [-1.923, -1.11, -4.318], [-5.77, -1.11, -1.963], [-7.693, 2.221, -1.963], [-3.846, 2.221, -1.963], [-5.77, 5.552, -1.963], [-7.693, -4.442, -1.963], [-1.923, 5.552, -1.963], [-1.923, -1.11, -1.963], [-3.846, 0.0, -1.178], [-5.77, 3.331, -1.178], [-1.923, 3.331, -1.178], [-3.846, 6.662, -1.178], [-5.77, -3.331, -1.178], [-7.693, 0.0, -1.178], [-1.923, 9.993, -1.178], [-3.846, 0.0, 1.178], [-5.77, 3.331, 1.178], [-1.923, 3.331, 1.178], [-3.846, 6.662, 1.178], [-5.77, -3.331, 1.178], [-7.693, 0.0, 1.178], [-1.923, 9.993, 1.178], [-1.923, 1.11, 1.963], [-3.846, 4.442, 1.963], [-7.693, -2.221, 1.963], [-1.923, 7.773, 1.963], [-3.846, -2.221, 1.963], [-5.77, 1.11, 1.963], [-7.693, 4.442, 1.963], [-1.923, 1.11, 4.318], [-3.846, 4.442, 4.318], [-7.693, -2.221, 4.318], [-1.923, 7.773, 4.318], [-3.846, -2.221, 4.318], [-5.77, 1.11, 4.318], [-7.693, 4.442, 4.318], [-7.693, -4.442, 5.104], [-1.923, 5.552, 5.104], [-5.77, -1.11, 5.104], [-7.693, 2.221, 5.104], [-1.923, -1.11, 5.104], [-3.846, 2.221, 5.104], [-5.77, 5.552, 5.104], [-5.774, -1.114, 7.435], [-7.619, 2.247, 7.471], [-1.941, -1.198, 7.469], [-7.765, -4.392, 7.468], [-1.966, 5.531, 7.476], [-3.848, 2.263, 7.474], [-5.738, 5.524, 7.472], [-9.62, 3.327, 8.025], [-7.715, -0.003, 8.147], [-3.837, 0.013, 8.139], [-5.767, -3.356, 8.135], [-5.719, 3.359, 8.411], [-3.853, 6.595, 8.412], [-1.981, 3.361, 8.413], [-9.621, 3.326, 10.317], [-7.753, -0.05, 10.489], [-3.861, 0.065, 10.474], [-5.715, -3.362, 10.469], [-5.555, 3.422, 10.886], [-2.125, 3.473, 10.887], [-3.891, 6.42, 10.884], [-1.946, 7.856, 11.225], [-1.846, 1.072, 11.224], [-7.773, 4.384, 11.228], [-7.626, -2.283, 11.224], [-5.852, 1.07, 11.222], [-3.853, -2.136, 11.219], [-3.853, 4.437, 12.78], [-1.932, 9.99, 13.031], [-5.782, -1.102, 13.114], [-2.83, -0.537, 13.222], [-7.757, 1.157, 13.226], [-6.753, -3.955, 13.222], [-2.98, 7.202, 13.331], [-6.691, 3.819, 13.336], [-1.901, 2.294, 13.332], [-5.778, 6.633, 13.337], [-0.991, 5.006, 13.34], [-4.793, 1.687, 13.338], [-4.159, 6.028, 15.332], [-2.33, 3.909, 15.333], [-5.079, 3.384, 15.333], [-0.332, 1.645, 15.364], [-8.049, 2.789, 15.367], [-3.197, 8.889, 15.363], [-6.101, 0.526, 15.374], [-4.205, -1.651, 15.376], [-7.039, -2.212, 15.375], [-5.155, -4.404, 15.393], [-3.245, 1.075, 15.393], [-8.945, -0.009, 15.391], [-1.607, 0.544, 17.539], [-5.454, 4.998, 17.526], [-7.379, -0.558, 17.546], [-3.54, 2.783, 17.527], [-5.46, -2.772, 17.548], [-1.612, 8.337, 17.541], [-6.418, 2.222, 17.508], [-0.656, 3.331, 17.511], [-4.501, 7.767, 17.507], [-4.5, -0.008, 17.549], [-8.356, 4.433, 17.542], [-2.579, 5.546, 17.527], [-4.819, 1.668, 19.698], [-6.743, -3.892, 19.696], [-2.896, 7.216, 19.697], [-6.743, 3.885, 19.697], [-0.977, 4.993, 19.699], [-2.893, -0.555, 19.695], [-1.935, 9.992, 19.708], [-3.859, 4.44, 19.687], [-5.781, -1.112, 19.698], [-7.707, 1.112, 19.695], [-1.935, 2.219, 19.697], [-5.779, 6.657, 19.699], [-8.031, 2.771, 21.869], [-2.262, 3.894, 21.856], [-4.183, -1.666, 21.849], [-0.33, 1.656, 21.868], [-4.181, 6.095, 21.854], [-6.103, 0.548, 21.847], [-3.214, 1.106, 21.884], [-7.068, 5.547, 21.888], [-1.293, 6.664, 21.888], [-3.214, 8.886, 21.868], [-5.13, 3.336, 21.853], [-7.064, -2.217, 21.846]]}}], "notes_on_the_results": {"notes": ["the search could add or remove atoms at the chemical potentials given, as if from a reservoir, and the interface energy includes what that gained; had the two crystals been their only source, with pure elements left over, the same cells would give 0.96 J/m², or less if those elements reacted in turn"]}, "run_times": ["structure search with the learned potential PET-MAD, 3 runs (194 to 260 atoms): 587 to 1,155 s each on 16 vCPUs (AMD EPYC, Intel Xeon).", "r²SCAN relaxation in our DFT code (260 atoms): 925 s on 60 vCPUs (AMD EPYC).", "r²SCAN single point in our DFT code (260 atoms): 3,106 s on 60 vCPUs (Intel Xeon).", "r²SCAN relaxation in our DFT code, 2 runs (194 to 196 atoms): 314 to 402 s each on 16 vCPUs (Intel Xeon).", "r²SCAN single point in our DFT code, 2 runs (194 to 196 atoms): 123 to 212 s each on 60 vCPUs (AMD EPYC)."]}